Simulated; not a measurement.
{"formula": "TlBi(CO3)2", "space_group": "C2/c", "property": "effective masses", "method": {"name": "r²SCAN without spin–orbit coupling or phonons, as the bare bands' conductivity masses, averaged over each edge's carriers at 300 K", "program": "The DFT code and BoltzTraP2 26.3.1", "known_error": "Without spin–orbit coupling, masses in compounds of Tl, Pb, Bi, Po or At can be far off, and in our tests on two lead chalcogenides were about four times the measured ones or more."}, "notes": ["A carrier's mass is the harmonic mean over directions.", "The distance to the next band is the least at one k-point, among the states within 0.1 eV of the edge.", "Spin–orbit coupling on its heavy atoms can change the masses markedly.", "Coordinates of k are in the reciprocal axes of the conventional cell.", "The remaining notes are on the crystal's structure and ground state.", "With spin–orbit coupling a gap in r²SCAN is usually too narrow, so it needn't be nearer the real one than the gap without."], "structure": {"cell": {"a": 9.013, "b": 9.709, "c": 7.256, "beta": 113.35}, "sites": [["Tl", "4e", 0, 0.1174, 0.25], ["Bi", "4e", 0, 0.595, 0.25], ["C", "8f", 0.2262, 0.3869, 0.265], ["O", "8f", 0.0807, 0.3927, 0.1191], ["O", "8f", 0.1786, 0.2107, 0.717], ["O", "8f", 0.2402, 0.0116, 0.6091]], "relaxed_in": "r²SCAN", "starting_structure": "a calculated one from the Alexandria database"}, "values": {"electron_mass_mₑ": 0.92, "electron_masses_by_direction_mₑ": {"at 3° from the normal to the bc plane": 0.78, "along b": 0.84, "at 3° from c": 1.2}, "electron_density_of_states_mass_mₑ": 1.3, "effective_density_of_conduction_states_at_300_K_per_cm3": 3.6e+19, "conduction_bottom_at": "zone-boundary point k = (0, 1, 0)", "distance_to_the_next_conduction_band_eV": 0.0, "hole_mass_mₑ": 1.4, "hole_masses_by_direction_mₑ": {"along [101]": 0.58, "at 13° from [10−1]": 2.9, "along b": 10}, "hole_density_of_states_mass_mₑ": 2.9, "effective_density_of_valence_states_at_300_K_per_cm3": 1.3e+20, "valence_top_at": "zone-boundary point k = (0, 1, 0)", "distance_to_the_next_valence_band_eV": 0.23}, "ground_state": {"method": "r²SCAN", "program": "dft", "energy_above_hull_meV_per_atom": 5, "magnetic_order": "none"}, "notes_on_the_results": {"notes": ["The remaining notes are on the crystal's structure and ground state.", "Without spin–orbit coupling, a wide gap in r²SCAN of an oxide of Bi is typically within about 10% of the measured edge of absorption."]}, "run_times": {"this_property": ["r²SCAN single point with band energies, 5 runs (20 atoms, 36 k-points): from 14 s (bands at 70 k-points) to 48 s (bands at 287 k-points) on 16 vCPUs (Intel Xeon), summing to 2.9 min.", "r²SCAN single point with band energies (20 atoms, 36 k-points, bands at 1 k-point): 27 s on 4 vCPUs (Intel Xeon).", "BoltzTraP2, band interpolation and Boltzmann transport (20 atoms, 6 bands, 579 irreducible k-points): 6 s on 4 vCPUs (AMD EPYC).", "Together these used 49 vCPU-minutes."]}}